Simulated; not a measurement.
{"formula": "Li3N", "space_group": "P6/mmm", "property": "phonon spectrum", "method": {"name": "harmonic phonons by finite displacements in r²SCAN", "program": "Our DFT code for the forces and phonopy 4.13 for the interpolation, with our own scripts for the force constants and sums", "known_error": "In our tests of r²SCAN, 11 of 136 crystals with a measured structure had an imaginary mode, and in 7 crystals whose lowest mode was at 20i to 73i cm⁻¹, VASP's lay within 9 cm⁻¹ of it."}, "notes": ["The force constants are from frozen waves at 12 distinct wavevectors, on a superlattice that is at least 14 Å across.", "The LO–TO splitting is from Born charges and ε∞ found by perturbation theory in our DFT code with r²SCAN.", "The optical frequencies at Γ are without the shift of the longitudinal modes.", "The zone's boundary is listed only where a wave doubles the cell.", "The dispersion's lines are in the reciprocal axes of the conventional cell, and run from Γ up to the wave that doubles the primitive cell. A point with * is interpolated, which is least sure for the lowest branches, and can make a real mode imaginary. At ζ = 0 the longitudinal modes have their shift for that direction.", "A negative frequency is an imaginary one.", "The remaining notes are on the crystal's structure and ground state.", "The gap in r²SCAN is typically 20 to 30% too narrow, by our tests."], "caution": "Some of these results are doubtful; see the notes after them.", "values": {"has_imaginary_modes": true, "most_imaginary_frequency_cm-1": -31, "most_imaginary_at": "Γ", "highest_frequency_cm-1": 745, "optical_frequencies_at_gamma_cm-1": [-31, 326, 326, 433, 433, 505, 630, 630, 682], "highest_longitudinal_frequency_at_gamma_cm-1": 745, "frequencies_at_zone_boundary_cm-1": {"A": [107, 116, 116, 286, 289, 289, 428, 428, 592, 629, 629, 652], "M": [122, 256, 287, 303, 318, 331, 389, 399, 522, 639, 667, 676], "L": [137, 229, 286, 309, 338, 391, 489, 494, 498, 566, 662, 669]}, "dispersion_cm-1": {"(ζ, 0, 0)": {"ζ = 0": [-31, 0, 0, 0, 326, 351, 433, 505, 601, 630, 630, 682], "ζ = 1/8*": [47, 69, 82, 130, 330, 350, 422, 494, 582, 637, 642, 681], "ζ = 1/4": [87, 152, 154, 238, 331, 354, 403, 459, 547, 650, 653, 679], "ζ = 3/8*": [113, 215, 238, 294, 314, 379, 392, 401, 525, 648, 662, 677], "ζ = 1/2": [122, 256, 287, 303, 318, 331, 389, 399, 522, 639, 667, 676]}, "(ζ, ζ, 0)": {"ζ = 0": [-31, 0, 0, 0, 326, 351, 433, 505, 601, 630, 630, 682], "ζ = 1/6*": [121, 162, 174, 261, 327, 362, 403, 444, 550, 614, 678, 680], "ζ = 1/4": [190, 232, 232, 293, 295, 369, 420, 425, 528, 579, 676, 698], "ζ = 1/3*": [242, 254, 284, 284, 286, 286, 451, 451, 535, 535, 675, 704], "ζ = 1/2": [122, 256, 287, 303, 318, 331, 389, 399, 522, 639, 667, 676]}, "(0, 0, ζ)": {"ζ = 0": [-31, 0, 0, 0, 326, 326, 433, 433, 520, 630, 630, 745], "ζ = 1/8*": [29, 40, 40, 113, 322, 322, 432, 432, 523, 630, 630, 738], "ζ = 1/4": [72, 76, 76, 207, 310, 310, 430, 430, 535, 630, 630, 716], "ζ = 3/8*": [98, 105, 105, 267, 296, 296, 429, 429, 565, 629, 629, 681], "ζ = 1/2": [107, 116, 116, 286, 289, 289, 428, 428, 592, 629, 629, 652]}}, "density_of_states": {"bin_width_cm-1": 40, "percent_of_modes": [0, 1, 2, 5, 8, 6, 6, 7, 8, 9, 8, 4, 6, 5, 4, 7, 7, 7, 0], "percent_imaginary": "<0.1"}, "mean_frequency_cm-1": null, "zero_point_energy_meV_per_atom": null, "vibrational_entropy_J_per_K_mol_atoms": null, "isochoric_heat_capacity_J_per_K_mol_atoms": null}, "structure": {"cell": {"a": 3.61, "c": 3.856}, "sites": [["Li", "1a", 0, 0, 0], ["Li", "2d", "1/3", "2/3", 0.5], ["N", "1b", 0, 0, 0.5]], "relaxed_in": "r²SCAN", "starting_structure": "a measured one from the Crystallography Open Database"}, "measured": ["The measured heat capacity is 18.8 J/(K·mol of atoms), at 298 K, by adiabatic calorimetry (quoted by Fix et al., arXiv:1712.07953, 2017).", "A measured heat capacity is at constant pressure, and so tends to lie above one at constant volume. It also includes any share of the spins and of the conduction electrons."], "ground_state": {"method": "r²SCAN", "program": "our DFT code", "energy_above_hull_meV_per_atom": 0, "magnetic_order": "none"}, "notes_on_the_results": {"notes": ["There are imaginary modes at 1 of the 12 wavevectors that were calculated. The lowest calculated mode is 31i cm⁻¹ at Γ. It has 100% of its kinetic energy on Li, and moves the atoms mostly along c. Li moves furthest. So the crystal would distort at 0 K, unless zero-point motion prevents it. Heat can make such a structure stable, which harmonic phonons can't show.", "The sums over the modes don't count as values, since they need every mode to be real. With every imaginary mode taken as a real one of the same size, the sums over the zone give a mean frequency of 408 cm⁻¹, a zero-point energy of 75.9 meV per atom, and at 298 K an entropy of 14.9 and a heat capacity of 17.9 J/(K·mol of atoms)."]}, "run_times": {"this_property": ["Our DFT code, r²SCAN single point, 7 runs (4 atoms, 1,152 k-points): 7 to 15 s each on 4 vCPUs (AMD EPYC), summing to 83 s.", "Our DFT code, r²SCAN single point, 27 runs: from 7 s (8 atoms, 576 k-points) to 15 s (16 atoms, 288 k-points) on 16 vCPUs (AMD EPYC), summing to 4.9 min.", "Our DFT code, r²SCAN DFPT permittivity and Born charges with their ground state (4 atoms, 448 k-points, further k-points of its own for the field's response): 9 s on 4 vCPUs (AMD EPYC).", "phonopy, phonon spectrum and thermal properties from given force constants (4 atoms): 2 s on 4 vCPUs (AMD EPYC).", "phonopy, phonon density of states from given force constants (4 atoms): 2 s on 4 vCPUs (AMD EPYC).", "phonopy, phonon dispersion from given force constants (4 atoms): 2 s on 4 vCPUs (AMD EPYC).", "Together these used 85 vCPU-minutes."]}}